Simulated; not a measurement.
{"formula": "Ba3InSe4Cl", "space_group": "I4/mcm", "property": "refractive index and optical absorption", "method": {"name": "r²SCAN+rVV10 by independent particles, moved to HSE06's gap, without excitons, local fields, phonons or spin–orbit coupling", "program": "dft", "known_error": "In our tests on 54 crystals with direct gaps over 1.2 eV, it missed the refractive index measured below the gap by 3% on average, while Abbe numbers were about a quarter too high, and absorption near the edge was often only half the measured."}, "notes": ["The onsets share the error of HSE06's gap. In our tests on 150 semiconductors to which it gave 1 to 4 eV, HSE06 missed the measured gap by 0.3 eV on average, and was up to about 1 eV too narrow in ionic ones.", "Coordinates of k are in the reciprocal axes of the conventional cell.", "The remaining notes are on the crystal's structure and ground state.", "The gap in r²SCAN+rVV10 is typically 20 to 30% too narrow, by our tests."], "caution": "Some of these results are doubtful; see the notes after them.", "values": {"refractive_index_at_long_wavelengths": 2.28, "electronic_permittivity": 5.21, "refractive_index_at_589_nm": 2.4, "refractive_index_at_589_nm_by_polarisation": {"across c": 2.37, "along c": 2.46}, "birefringence_at_long_wavelengths": 0.072, "birefringence_at_589_nm": 0.093, "abbe_number": 15, "onset_of_direct_absorption_at_1_per_μm_eV": 3.71, "onset_above_band_gap_eV": 0.41, "onset_of_direct_absorption_at_10_per_μm_eV": 3.92, "direct_absorption_at_589_nm_per_μm": 0, "efficiency_of_an_ideal_solar_cell_0.5_μm_thick_by_direct_absorption_percent": 0.5}, "structure": {"cell": {"a": 8.527, "c": 15.142}, "sites": [["Ba", "4a", 0, 0, 0.25], ["Ba", "8h", 0.1527, 0.6527, 0], ["In", "4b", 0, 0.5, 0.25], ["Se", "16l", 0.1627, 0.6627, 0.3575], ["Cl", "4c", 0, 0, 0]], "relaxed_in": "r²SCAN+rVV10", "starting_structure": "a measured one from the Crystallography Open Database"}, "ground_state": {"method": "r²SCAN+rVV10", "program": "dft", "energy_above_hull_meV_per_atom": 0, "magnetic_order": "none"}, "notes_on_the_results": {"notes": ["Every transition is moved up by 0.50 eV, which makes the least direct gap 3.36 eV, as in HSE06. The band gap in HSE06 is 3.30 eV, and without phonons nothing is absorbed between the two.", "The transition across r²SCAN+rVV10's least direct gap, at the zone-boundary point k = (0, 0, 1), is forbidden or nearly so: its Kane energy 2|p|²/m is under 0.01 eV. The first transition at that point whose mean Kane energy is 1 eV or more lies 1.04 eV higher.", "Direct absorption that is under 1 per μm, but can still matter in a thick piece, begins at the least direct gap of 3.36 eV.", "Some polarisation reaches 1 per μm at 3.67 eV, and at 3.79 eV all of them do, a spread of 0.12 eV. By axis, it is first reached at 3.79 eV across c and 3.67 eV along c.", "Up to 10 eV, the mean ε₂, smoothed, has a peak of 10 at 6.1 eV.", "Spin–orbit coupling, which is left out, narrows the least direct gap by 0.07 eV, and may move the onsets by as much."]}, "run_times": {"this_property": ["HSE06 single point with band energies (18 atoms, 16 k-points, bands at 3 k-points): 40 s on 16 vCPUs (AMD EPYC).", "r²SCAN+rVV10 single point with independent-particle optics, 2 runs (18 atoms, 32 k-points): 62 s (1 k-point for the optics, 70 empty bands) and 24 min (126 empty bands) on 4 vCPUs (AMD EPYC).", "Together these used 1.8 vCPU-hours."]}}